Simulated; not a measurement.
{"formula": "K3NaTe2", "space_group": "Ibam", "property": "band gap", "method": {"name": "HSE06, without phonons or spin–orbit coupling, but for the values that name the coupling", "program": "dft", "known_error": "In our tests on 150 semiconductors to which it gave 1 to 4 eV, HSE06 missed the measured gap by 0.3 eV on average, and was up to about 1 eV too narrow in ionic ones."}, "notes": ["The change that spin–orbit coupling makes to the gap is from HSE06 made self-consistent with it.", "In our tests on 16 gaps under 4 eV, HSE06 with the coupling was 0.2 eV narrower than measured on average, and it can be 1 eV narrower in an ionic crystal."], "structure": {"cell": {"a": 7.412, "b": 17.098, "c": 7.157}, "sites": [["K", "4a", 0, 0, 0.25], ["K", "8j", 0.2374, 0.3203, 0], ["Na", "4b", 0.5, 0, 0.25], ["Te", "8j", 0.2259, 0.6182, 0]], "relaxed_in": "r²SCAN+rVV10", "starting_structure": "a calculated one from the Alexandria database"}, "values": {"band_gap_eV": 2.78, "gap_type": "direct", "valence_top_at": "Γ", "conduction_bottom_at": "Γ", "least_direct_gap_eV": 2.78, "band_gap_with_spin_orbit_eV": 2.54, "least_direct_gap_with_spin_orbit_eV": 2.54}, "ground_state": {"method": "r²SCAN+rVV10", "program": "dft", "energy_above_hull_meV_per_atom": 38, "band_gap_eV": 2.49, "band_gap_with_spin_orbit_eV": 2.27, "magnetic_order": "none"}, "run_times": {"this_property": ["HSE06 single point with band energies (12 atoms, 32 k-points, bands at 3 k-points): 24 s on 16 vCPUs (Intel Xeon).", "HSE06 single point (12 atoms, 9 k-points): 13 s on 16 vCPUs (Intel Xeon).", "HSE06+SOC single point (12 atoms, 9 k-points): 45 s on 16 vCPUs (Intel Xeon).", "Together these used 22 vCPU-minutes."]}}